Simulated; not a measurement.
{"formula": "Hf2GeSb", "space_group": "R3m", "property": "Mössbauer parameters", "of": {"nucleus": "121Sb"}, "method": {"name": "r²SCAN", "program": "dft", "known_error": "In our tests its isomer shifts missed 16 measured ones by 0.5 mm/s on average, and its quadrupole couplings missed 83 measured ones of various elements, three of them Sb's, by 10% in the median."}, "notes": ["The parameters are for atoms at rest. Velocities are for the γ ray of 37.13 keV. The coupling is eQVzz, for the ground level's tabulated quadrupole moment Q of −543 mb (Stone, IAEA, INDC(NDS)-0833, 2021).", "The isomer shift is against InSb, from the density at the nucleus by a straight line that is fitted to the measured shifts of 16 sites. In our tests that line put InSb itself at +0.47 mm/s, and not at zero. How well it ranks similar crystals hasn't been tested.", "Spin–orbit coupling is left out, which can move the gradients at and beside Hf and Sb. In our tests it moved some heavy elements' by next to nothing, and Bi's in Bi₂Se₃ by over half."], "caution": "The crystal's structure or ground state is in some doubt; see the notes after the results.", "values": {"sites": {"Sb": {"isomer_shift_mm_per_s": 1.61, "quadrupole_coupling_mm_per_s": -0.92, "Vzz_1e21_V_per_m2": 2.1, "asymmetry": 0, "Vzz_axis": "along c"}}}, "structure": {"cell": {"a": 3.909, "c": 20.014}, "sites": [["Hf", "3a", 0, 0, 0], ["Hf", "3a", 0, 0, 0.1877], ["Ge", "3a", 0, 0, 0.591], ["Sb", "3a", 0, 0, 0.7603]], "relaxed_in": "r²SCAN", "starting_structure": "a calculated one from the Alexandria database"}, "ground_state": {"method": "r²SCAN", "program": "dft", "energy_above_hull_meV_per_atom": 87, "magnetic_order": "none"}, "notes_on_the_results": {"notes": ["By Löwdin's projections, Sb's valence shell holds 1.50 s and 3.71 p electrons, of which the p orbital along the axis of Vzz holds 1.23 electrons, and the two across it 1.24 each on average. These counts move charge from anions to cations, so they compare only between sites with like neighbours, and to about 0.03 electron. In our tests an imbalance of under 0.2 electron followed the gradient poorly. In a few test crystals an s electron was worth about −19 mm/s of shift, and a p electron +1.", "The remaining notes are on the crystal's structure and ground state.", "The crystal lies 87 meV per atom above another structure of this formula, one built by analogy with a form of Hf₂SbP, in space group P6_3/mmc."]}, "run_times": {"this_property": ["r²SCAN single point with electric field gradients (4 atoms, 13,500 k-points): 2.2 min on 16 vCPUs (Intel Xeon).", "r²SCAN single point with electric field gradients (4 atoms, 4,624 k-points): 72 s on 4 vCPUs (Intel Xeon).", "r²SCAN single point (4 atoms, 2,916 k-points): 68 s on 4 vCPUs (Intel Xeon).", "Together these used 45 vCPU-minutes."]}}